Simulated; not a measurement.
{"series": "Ions by the loss of H from AlHFₙ, in the gas", "what_changes": "the number of F ligands, n", "about": "These values are gathered from the members' own records, and the series may have further members that aren't given here. A pair of members is compared in the methods that have both. The methods disagree on it if two put it in opposite orders, each by more than any stated margin, and it's otherwise too close to tell if one is within that margin. Signs are counted likewise. A percentage is null where the mean size is within the margin. Agreement between methods doesn't show that they're right.", "quantities": [{"quantity": "the threshold at 0 K of dissociative attachment, with the electron on what is lost, in eV", "methods_and_checks": ["A threshold is the least energy that an electron has to bring for the parts at rest, with no barrier or resonance calculated, and a negative one means that the step gives out energy. Single points in PySCF, in a triple-zeta basis with diffuse functions (quadruple zeta for CCSD(T)), on ωB97X-D3(BJ) structures, with a shared spin–orbit shift and, unless the value is vertical, zero-point energy. A member may never have been made. Each ion has the lowest form that any start reached. Other isomers weren't searched for, and may lie lower. Thresholds of attachment aren't checked against measurements."], "members": [{"member": "e⁻ + AlH → Al + H⁻", "ωB97M-V": 2.35, "PBE0-D3(BJ)": 2.3, "r²SCAN-D4": 2.22, "B2GP-PLYP-D3(BJ)": 2.45, "CCSD(T)": 2.34}, {"member": "e⁻ + AlHF → AlF + H⁻", "ωB97M-V": 0.46, "PBE0-D3(BJ)": 0.85, "r²SCAN-D4": 0.96, "B2GP-PLYP-D3(BJ)": 0.87, "CCSD(T)": 0.65}, {"member": "e⁻ + AlHF2 → AlF2 + H⁻", "ωB97M-V": 2.94, "PBE0-D3(BJ)": 2.85, "r²SCAN-D4": 2.78, "B2GP-PLYP-D3(BJ)": 3.05, "CCSD(T)": 2.94}], "agreement": {"margin": 0.05, "all methods": {"on_each_member's_sign": {"agree": 3, "disagree": 0}, "on_each_pair's_order": {"agree": 3, "disagree": 0}}, "PBE0-D3(BJ) against ωB97M-V": {"on_each_member's_sign": {"agree": 3, "disagree": 0}, "on_each_pair's_order": {"agree": 3, "disagree": 0}, "mean_difference": 0.0833, "mean_absolute_difference_as_percent_of_the_mean_size": 9.2, "mean_absolute_difference_in_changes_between_members_as_percent_of_their_mean_size": 19.4}, "r²SCAN-D4 against ωB97M-V": {"on_each_member's_sign": {"agree": 3, "disagree": 0}, "on_each_pair's_order": {"agree": 3, "disagree": 0}, "mean_difference": 0.07, "mean_absolute_difference_as_percent_of_the_mean_size": 13.7, "mean_absolute_difference_in_changes_between_members_as_percent_of_their_mean_size": 26.6}, "B2GP-PLYP-D3(BJ) against ωB97M-V": {"on_each_member's_sign": {"agree": 3, "disagree": 0}, "on_each_pair's_order": {"agree": 3, "disagree": 0}, "mean_difference": 0.207, "mean_absolute_difference_as_percent_of_the_mean_size": 10.8, "mean_absolute_difference_in_changes_between_members_as_percent_of_their_mean_size": 12.5}, "CCSD(T) against ωB97M-V": {"on_each_member's_sign": {"agree": 3, "disagree": 0}, "on_each_pair's_order": {"agree": 3, "disagree": 0}, "mean_difference": 0.06, "mean_absolute_difference_as_percent_of_the_mean_size": 3.5, "mean_absolute_difference_in_changes_between_members_as_percent_of_their_mean_size": 8.1}}}, {"quantity": "the threshold at 0 K of dissociative ionisation, in eV", "methods_and_checks": ["A threshold is the least energy that an electron has to bring for the parts at rest, with no barrier or resonance calculated, and a negative one means that the step gives out energy. Single points in PySCF, in a triple-zeta basis with diffuse functions (quadruple zeta for CCSD(T)), on ωB97X-D3(BJ) structures, with a shared spin–orbit shift and, unless the value is vertical, zero-point energy. A member may never have been made. Each ion has the lowest form that any start reached. Other isomers weren't searched for, and may lie lower. The check that follows covers only the members that are marked as within it. On 16 measured thresholds of dissociative ionisation (of halomethanes, three hydrides and three carbonyls), ωB97M-V is off by a mean of 0.25 eV (2.1%), which passes the limit of 3% that was set beforehand, as do its trends."], "members": [{"member": "e⁻ + AlH → Al⁺ + H + 2 e⁻", "ωB97M-V": 8.77, "PBE0-D3(BJ)": 8.97, "r²SCAN-D4": 9.06, "B2GP-PLYP-D3(BJ)": 8.84, "CCSD(T)": 9.02}, {"member": "e⁻ + AlHF → AlF⁺ + H + 2 e⁻", "ωB97M-V": 10.98, "PBE0-D3(BJ)": 11.03, "r²SCAN-D4": 11.05, "B2GP-PLYP-D3(BJ)": 10.94, "CCSD(T)": 11.04}, {"member": "e⁻ + AlHF2 → AlF2⁺ + H + 2 e⁻", "ωB97M-V": 12.28, "PBE0-D3(BJ)": 12.23, "r²SCAN-D4": 12.26, "B2GP-PLYP-D3(BJ)": 12.23, "CCSD(T)": 12.3}], "agreement": {"margin": 0.05, "all methods": {"on_each_member's_sign": {"agree": 3, "disagree": 0}, "on_each_pair's_order": {"agree": 3, "disagree": 0}}, "PBE0-D3(BJ) against ωB97M-V": {"on_each_member's_sign": {"agree": 3, "disagree": 0}, "on_each_pair's_order": {"agree": 3, "disagree": 0}, "mean_difference": 0.0667, "mean_absolute_difference_as_percent_of_the_mean_size": 0.9, "mean_absolute_difference_in_changes_between_members_as_percent_of_their_mean_size": 7.1}, "r²SCAN-D4 against ωB97M-V": {"on_each_member's_sign": {"agree": 3, "disagree": 0}, "on_each_pair's_order": {"agree": 3, "disagree": 0}, "mean_difference": 0.113, "mean_absolute_difference_as_percent_of_the_mean_size": 1.2, "mean_absolute_difference_in_changes_between_members_as_percent_of_their_mean_size": 8.8}, "B2GP-PLYP-D3(BJ) against ωB97M-V": {"on_each_member's_sign": {"agree": 3, "disagree": 0}, "on_each_pair's_order": {"agree": 3, "disagree": 0}, "mean_difference": -0.00667, "mean_absolute_difference_as_percent_of_the_mean_size": 0.5, "mean_absolute_difference_in_changes_between_members_as_percent_of_their_mean_size": 3.4}, "CCSD(T) against ωB97M-V": {"on_each_member's_sign": {"agree": 3, "disagree": 0}, "on_each_pair's_order": {"agree": 3, "disagree": 0}, "mean_difference": 0.11, "mean_absolute_difference_as_percent_of_the_mean_size": 1.0, "mean_absolute_difference_in_changes_between_members_as_percent_of_their_mean_size": 6.6}}}, {"quantity": "the threshold at 0 K of dissociative attachment, with the electron on what remains, in eV", "methods_and_checks": ["A threshold is the least energy that an electron has to bring for the parts at rest, with no barrier or resonance calculated, and a negative one means that the step gives out energy. Single points in PySCF, in a triple-zeta basis with diffuse functions (quadruple zeta for CCSD(T)), on ωB97X-D3(BJ) structures, with a shared spin–orbit shift and, unless the value is vertical, zero-point energy. A member may never have been made. Each ion has the lowest form that any start reached. Other isomers weren't searched for, and may lie lower. Thresholds of attachment aren't checked against measurements."], "members": [{"member": "e⁻ + AlH → Al⁻ + H", "ωB97M-V": 2.8, "PBE0-D3(BJ)": 2.38, "r²SCAN-D4": 2.32, "B2GP-PLYP-D3(BJ)": 2.66, "CCSD(T)": 2.62}, {"member": "e⁻ + AlHF2 → AlF2⁻ + H", "ωB97M-V": 1.63, "PBE0-D3(BJ)": 1.54, "r²SCAN-D4": 1.68, "B2GP-PLYP-D3(BJ)": 1.68, "CCSD(T)": 1.67}], "agreement": {"margin": 0.05, "all methods": {"on_each_member's_sign": {"agree": 2, "disagree": 0}, "on_each_pair's_order": {"agree": 1, "disagree": 0}}, "PBE0-D3(BJ) against ωB97M-V": {"on_each_member's_sign": {"agree": 2, "disagree": 0}, "on_each_pair's_order": {"agree": 1, "disagree": 0}, "mean_difference": -0.255, "mean_absolute_difference_as_percent_of_the_mean_size": 11.5, "mean_absolute_difference_in_changes_between_members_as_percent_of_their_mean_size": 28.2}, "r²SCAN-D4 against ωB97M-V": {"on_each_member's_sign": {"agree": 2, "disagree": 0}, "on_each_pair's_order": {"agree": 1, "disagree": 0}, "mean_difference": -0.215, "mean_absolute_difference_as_percent_of_the_mean_size": 12.0, "mean_absolute_difference_in_changes_between_members_as_percent_of_their_mean_size": 45.3}, "B2GP-PLYP-D3(BJ) against ωB97M-V": {"on_each_member's_sign": {"agree": 2, "disagree": 0}, "on_each_pair's_order": {"agree": 1, "disagree": 0}, "mean_difference": -0.045, "mean_absolute_difference_as_percent_of_the_mean_size": 4.3, "mean_absolute_difference_in_changes_between_members_as_percent_of_their_mean_size": 16.2}, "CCSD(T) against ωB97M-V": {"on_each_member's_sign": {"agree": 2, "disagree": 0}, "on_each_pair's_order": {"agree": 1, "disagree": 0}, "mean_difference": -0.07, "mean_absolute_difference_as_percent_of_the_mean_size": 5.0, "mean_absolute_difference_in_changes_between_members_as_percent_of_their_mean_size": 18.8}}}]}